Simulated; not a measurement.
{"property": "binding of a point defect to a dislocation", "host": "Ge", "host_structure": "diamond-cubic", "dislocation": "90° Shockley partial", "burgers_vector": "1/6⟨112⟩, 2.32 Å long", "line": "⟨110⟩", "glide_plane": "{111}", "form": "glide set, with the double-period reconstruction", "defect": "interstitial B", "series": ["Interstitials at the 90° Shockley partial (double period) in Ge, by defect", "Interstitial B at the dislocations of Ge, by dislocation", "Interstitial B at the 90° Shockley partial (double period) in diamond-cubic elements, by host"], "definition": "The defect's energy in the perfect crystal less that at its best place found at the core, each over the same cell without it, so that a positive value means attraction. The defect is defined by the atoms added and removed, and may take any shape. The main value has the Fermi level at the middle of each method's own gap, and on each side the charge that HSE06 makes stable there, among those found. The cores' own bands keep their filling.", "cell": "A periodic cell of 576 atoms, 16.1 Å long along the line, has two straight dislocations of opposite sign, joined by a ribbon of intrinsic stacking fault. Each lies 20 Å from the nearest other, and the cell was strained to cancel its mean stress, except along the line. One dislocation takes the defect.", "method": "Plane-wave PAW DFT in our DFT code, at 0 K, with no vibrations or spin–orbit coupling. Every run has a cutoff of 330 eV (the middle of its fade, and below the program's default for many elements), with our DFT code's larger frozen core for Ge, and Gaussian smearing of 0.01 eV. r²SCAN relaxed the structures, at its own lattice. The values in HSE06 and a dielectric-dependent r²SCAN hybrid (5.6% exact exchange, which is 1/ε∞ in r²SCAN) are single points on those. Each supercell's energy follows our DFT code's search for lower electronic states, magnetic ones included. The reference is a perfect supercell of 576 atoms with the same length along the line. Forces are under 0.02 eV/Å, at the k-point (¼, ¼, ¼). Charged cells have Kumagai and Oba's correction, with r²SCAN's static permittivity (a mean of 17.7), and the two cells are aligned by the potential at the atoms farthest from the cores. A charge counts only where our own test finds its carriers bound to the defect, and not spread through the cell or along a core. A carrier that only a hybrid's own relaxation would trap is missed.", "search": "At the core the learned potential PET-MAD made 96 relaxations, from unlike hollows and other places and from random leaps. At each charge of the main search another learned potential relaxed 76 starts. In 192 more in all, the interstitial had changed places with a near atom. DFT relaxed 30 structures: the lowest of those, and at other charges its own lowest. The perfect crystal was searched likewise, with 20 in DFT.", "known_errors": "This kind of calculation missed its small check against measurements. In Si, r²SCAN binds neutral O 44% and neutral B 90% more strongly than measured, and neutral Au 53% more weakly, though measurements average over sites. A weaker check of sites, mostly against images of nitride alloys, passed with 9 of 10: in eight cases in GaN, AlN and diamond (four from one experiment) r²SCAN puts the solute on the observed side of the core, as its size alone would, and in GaN it picks the dislocation that gathers more Al, but not the one that gathers more Mg. Binding energies in other hosts, and the charge levels, are unchecked. In 15 repeats, a cell with 1.8 times the atoms changed r²SCAN's binding by 0.025 eV (3%) on average, and by up to 0.08 eV (20%) for a charged dopant in GaAs. In 5, a longer line changed it by 0.016 eV (1%) on average. In 29 random cases, two searches from different seeds, one twice as wide and neither with exchanges of atoms, gave main values within 0.05 eV in 25. For a vacancy and an interstitial in SiC they differed by 0.6 and 0.7 eV (19 and 66%). In 6 cases the energy at some charge differed by over 0.1 eV, so the other charges and the levels are less sure. On 67 bindings in 14 semiconductors, r²SCAN in VASP differed by 0.024 eV (2%) on average, and at most by 0.18 eV (43%), for Cu in InP. That leaves out five in which VASP ended in another spin state, and those in which it gave no value. In 58 tests of r²SCAN, PBEsol and RPBE on small cells, these settings gave forces within 0.5% of those at 600 eV with the default cores.", "doubts": ["Some of these results are doubtful; see the notes after them."], "charge": {"at_the_core": -1, "in_the_perfect_crystal": 1}, "binding_energy_eV": {"r²SCAN": 2.44, "HSE06": 2.51, "dielectric-dependent r²SCAN hybrid": 2.48}, "agreement": "All find attraction. They span 0.07 eV, or 3% of their mean size.", "by_charge": {"+3": {"r²SCAN at the core": "leaves holes in a band", "r²SCAN in the perfect crystal": "leaves holes in a band"}, "+2": {"r²SCAN at the core": "leaves holes in a band", "r²SCAN in the perfect crystal": "not calculated"}, "+1": {"r²SCAN at the core": "3 Ge at 1.96–2.03 Å, 0.0 μB, and metastable, as freeing carriers to a band gains 0.43 eV", "r²SCAN in the perfect crystal": "3 Ge at 1.92–2.03 Å, 0.0 μB"}, "0": {"r²SCAN at the core": "3 Ge at 2.01–2.05 Å, 1.0 μB", "r²SCAN in the perfect crystal": "3 Ge at 1.95–2.02 Å, 1.0 μB", "binding_eV": {"r²SCAN": 2.37, "HSE06": 2.39}}, "−1": {"r²SCAN at the core": "3 Ge at 2.01–2.05 Å, 0.0 μB", "r²SCAN in the perfect crystal": "3 Ge at 1.99–2.02 Å, 0.0 μB", "binding_eV": {"r²SCAN": 2.73, "HSE06": 2.76}}, "−2": {"r²SCAN at the core": "4 Ge at 2.11–2.16 Å, 1.0 μB, but not stable while the clean core is neutral, so the core itself may hold these carriers", "r²SCAN in the perfect crystal": "not calculated"}, "−3": {"r²SCAN at the core": "4 Ge at 2.10–2.17 Å, 0.0 μB, but not stable while the clean core is neutral, so the core itself may hold these carriers", "r²SCAN in the perfect crystal": "leaves electrons in a band"}}, "charge_levels": {"about": "Transitions between the charges that count, in eV above the perfect crystal's valence edge, so with no shallow, hydrogen-like ones. HSE06 has only the charges that r²SCAN makes stable, or nearly so, in or near its gap, at the core or in the crystal. The core's are given only within the window in which the clean core stays neutral, as judged by the clean array's bands and by opening a bond to trap two carriers.", "r²SCAN": {"crystal's_gap": 0.34, "in_the_perfect_crystal": {"+1/0": 0.26}, "window": [0.02, 0.24], "at_the_core": "none found", "binding_eV_with_the_Fermi_level_at_the_window's_ends": [2.14, 2.58]}, "HSE06": {"crystal's_gap": 0.77, "in_the_perfect_crystal": {"+1/0": 0.46, "0/−1": 0.57}, "window": [0.04, 0.61], "at_the_core": {"0/−1": 0.19}, "binding_eV_with_the_Fermi_level_at_the_window's_ends": [1.97, 2.76]}}, "by_place": {"about": "r²SCAN's binding at each unlike place that it relaxed, with the charge +1 there and in the perfect crystal. It leaves out 4 where the defect didn't hold that charge or the other dislocation changed, which may be lower.", "columns": ["x from the core's middle (Å)", "y", "the clean site's volume (% over the crystal's)", "nearest atoms", "binding (eV)"], "rows": [[-0.9, -0.3, 2.5, "3 Ge at 1.96–2.03 Å", 1.69], [1.2, -0.3, 2.2, "3 Ge at 1.97–2.02 Å", 1.59]]}, "structures_in_r²SCAN": {"about": "Of the main states. Atoms are given in Å from the guest, with z along the line, and at the core y normal to {111}. The crystal's nearest neighbours are 2.46 Å apart. An interstitial's clean site is the six nearest atoms of the clean cell. A Löwdin charge depends on its basis, and suits only a comparison of the two places.", "clean_core": {"period_ang": 8.03, "in_8.03_ang_of_line": {"rings_of_3_4_5_or_7_atoms": {"5": 4, "7": 8}, "atoms_without_their_four_usual_neighbours": {}}, "shortest_and_longest_bonds_ang": {"Ge–Ge": [2.4, 2.58]}, "least_and_greatest_bond_angle_deg": [94, 134]}, "at_the_core": {"ang_from_the_core's_middle": 1.2, "side": "level with its middle", "clean_site's_Voronoi_volume_percent_over_the_crystal's": 2.2, "electron's_potential_energy_at_the_clean_site_over_the_far_atoms'_eV": 0.03, "nearest_atoms": "3 Ge at 2.01–2.05 Å", "host_atoms_that_moved_over_0.3_bonds": 3, "Lowdin_charge_e": -0.38, "moment_added_to_the_cell_muB": 0.0, "charge_correction_eV": 0.04, "atoms": ["B 0.00 0.00 0.00", "Ge -0.29 -0.35 -1.96", "Ge -1.64 0.57 1.03", "Ge 1.97 -0.25 0.51", "Ge -0.92 -2.71 -1.49", "Ge -1.17 3.03 0.62", "Ge 3.11 0.61 -1.48", "Ge 0.04 -3.46 0.63", "Ge 2.33 -2.69 0.57", "Ge -1.68 -0.35 3.32", "Ge 1.85 -0.40 -3.33", "Ge -1.09 -2.69 2.70", "Ge 3.04 0.67 2.51", "Ge -3.98 -0.17 0.50", "Ge -1.76 0.63 -3.57", "Ge 1.29 3.80 0.55", "Ge 2.58 3.04 -1.46"]}, "in_the_perfect_crystal": {"nearest_atoms": "3 Ge at 1.92–2.03 Å", "host_atoms_that_moved_over_0.3_bonds": 1, "Lowdin_charge_e": -0.41, "moment_added_to_the_cell_muB": 0.0, "charge_correction_eV": 0.04, "atoms": ["B 0.00 0.00 0.00", "Ge -1.57 1.11 0.00", "Ge 1.61 1.23 0.00", "Ge -0.62 -1.93 0.00", "Ge 2.71 0.56 -2.08", "Ge 2.71 0.56 2.08", "Ge 0.37 -2.74 2.08", "Ge 0.37 -2.74 -2.08", "Ge -2.27 1.60 -2.23", "Ge -2.27 1.60 2.23", "Ge 2.67 -1.89 -2.04", "Ge 2.67 -1.89 2.04", "Ge -3.08 -2.56 0.00", "Ge 1.38 3.75 0.00", "Ge -0.86 0.61 -4.01", "Ge -0.86 0.61 4.01"]}}, "notes_on_the_results": {"doubts": ["Atoms over two bonds from the defect moved by up to 1.4 Å, so the core has shifted or been rebuilt, and the value holds for one defect in each 16 Å of line.", "Our DFT code warned of gap_may_close in HSE06 and the dielectric-dependent r²SCAN hybrid."]}, "run_times": ["r²SCAN relaxation of the host alone in the dipole's cell, with a search for lower electronic states, in our DFT code (576 atoms): 376 s on 32 vCPUs (AMD EPYC).", "a search of a defect's sites and shapes, with the learned potential PET-MAD, 2 runs (576 atoms): 413 to 646 s each on 16 vCPUs (AMD EPYC, Intel Xeon).", "r²SCAN relaxation of the defect in the dipole's cell, with a search for lower electronic states, in our DFT code, 30 runs (577 atoms): 29 to 78 s each on one H100.", "relaxations with a learned potential, and not DFT, 18 runs (577 atoms): 6 to 30 s each on one shared H100.", "r²SCAN relaxation of the host after the guest has left, in the dipole's cell, with a search for lower electronic states, in our DFT code, 9 runs (576 atoms): 30 to 45 s each on one H100.", "HSE06 single point of the defect in the dipole's cell, with a search for lower electronic states, in our DFT code, 2 runs (577 atoms): 53 to 54 s each on one H100.", "HSE06 single point of the host alone in the dipole's cell, with a search for lower electronic states, in our DFT code (576 atoms): 48 s on one H200.", "r²SCAN relaxation of carriers that the clean core traps, in the dipole's cell, with a search for lower electronic states, in our DFT code, 2 runs (576 atoms): 417 to 443 s each on 32 vCPUs (AMD EPYC).", "dielectric-dependent r²SCAN hybrid single point of the defect in the dipole's cell, with a search for lower electronic states, in our DFT code (577 atoms): 67 s on one H100.", "dielectric-dependent r²SCAN hybrid single point of the host alone in the dipole's cell, with a search for lower electronic states, in our DFT code (576 atoms): 61 s on one H200.", "r²SCAN relaxation of the host alone in the perfect supercell, with a search for lower electronic states, in our DFT code (576 atoms): 359 s on 32 vCPUs (AMD EPYC).", "r²SCAN relaxation of the defect in the perfect supercell, with a search for lower electronic states, in our DFT code, 20 runs (577 atoms): 28 to 231 s each on one H100.", "HSE06 single point of the defect in the perfect supercell, with a search for lower electronic states, in our DFT code, 3 runs (577 atoms): 50 to 56 s each on one H100.", "HSE06 single point of the host alone in the perfect supercell, with a search for lower electronic states, in our DFT code (576 atoms): 46 s on one H200.", "dielectric-dependent r²SCAN hybrid single point of the defect in the perfect supercell, with a search for lower electronic states, in our DFT code (577 atoms): 65 s on one H100.", "dielectric-dependent r²SCAN hybrid single point of the host alone in the perfect supercell, with a search for lower electronic states, in our DFT code (576 atoms): 62 s on one H200."]}